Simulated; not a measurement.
{"formula": "BaY2Se4", "space_group": "Pnma", "property": "electronic permittivity and Born charges", "method": {"name": "HSE06 perturbation theory, with the ions held, on the structure from r²SCAN+rVV10", "program": "dft", "known_error": "In our tests of HSE06 on 19 crystals without moments, the electronic permittivity was typically 2% from the measured one, and at worst 35% too low."}, "notes": ["Those differ slightly, which adds to the error of any difference between the runs, and can by itself fail a check.", "The indices and the reflectance, at normal incidence, hold well below the gap and above the vibrations, and the polarisability is by Clausius and Mossotti's relation. A single permittivity is a mean over directions, and the single index and the reflectance follow from the mean electronic permittivity. The principal indices are listed lowest first, and the birefringence is their spread.", "Tensors have x along a and y in the plane of a and b, and a Born tensor is that of the atom at its site's listed position, with a row for each direction of the field. An element's sites are numbered in the structure's order.", "The structure's stability wasn't tested in HSE06.", "The remaining notes are on the crystal's structure and ground state.", "The gap in r²SCAN+rVV10 is typically 20 to 30% too narrow, by our tests."], "caution": "Some of these results are doubtful; see the notes after them.", "structure": {"cell": {"a": 12.729, "b": 4.182, "c": 15.1}, "sites": [["Ba", "4c", 0.2408, 0.25, 0.1645], ["Y", "4c", 0.0648, 0.25, 0.3915], ["Y", "4c", 0.0795, 0.25, 0.9003], ["Se", "4c", 0.0855, 0.25, 0.5773], ["Se", "4c", 0.2935, 0.25, 0.8363], ["Se", "4c", 0.3733, 0.25, 0.5253], ["Se", "4c", 0.4762, 0.25, 0.2832]], "relaxed_in": "r²SCAN+rVV10", "starting_structure": "a calculated one from the Materials Project"}, "values": {"electronic_permittivity": 5.94, "refractive_index": 2.44, "principal_refractive_indices": [2.402, 2.446, 2.461], "birefringence": 0.059, "reflectance_below_the_gap": 0.175, "electronic_polarisability_Å3_per_formula_unit": 29.8, "electronic_permittivity_tensor": [[5.77, 0, 0], [0, 6.05, 0], [0, 0, 5.99]], "born_charges_e": [{"site": "Ba", "mean": 2.73, "tensor": [[2.98, 0, 0.01], [0, 2.44, 0], [0.13, 0, 2.76]]}, {"site": "Y1", "mean": 3.79, "tensor": [[3.2, 0, -0.2], [0, 4.09, 0], [-0.09, 0, 4.09]]}, {"site": "Y2", "mean": 3.69, "tensor": [[3.34, 0, -0.4], [0, 4.21, 0], [-0.28, 0, 3.51]]}, {"site": "Se1", "mean": -2.5, "tensor": [[-2.32, 0, -0.15], [0, -2.74, 0], [0, 0, -2.45]]}, {"site": "Se2", "mean": -2.59, "tensor": [[-2.99, 0, -0.13], [0, -2.77, 0], [-0.1, 0, -2.02]]}, {"site": "Se3", "mean": -2.52, "tensor": [[-2.16, 0, 0.12], [0, -2.76, 0], [0.06, 0, -2.62]]}, {"site": "Se4", "mean": -2.59, "tensor": [[-2.06, 0, 0.46], [0, -2.46, 0], [0.53, 0, -3.26]]}]}, "ground_state": {"method": "r²SCAN+rVV10", "program": "dft", "energy_above_hull_meV_per_atom": 0, "magnetic_order": "none"}, "notes_on_the_results": {"notes": ["The field's k-mesh was a little too coarse. So HSE06's response is corrected by two thirds of the change that r²SCAN shows from that mesh to a converged one, since HSE06's electronic permittivity changed by about that share in our tests. Uncorrected, the mean electronic permittivity is 5.79."]}, "run_times": {"this_property": ["HSE06 single point (28 atoms, 6 k-points): 45 s on 16 vCPUs (AMD EPYC).", "HSE06 DFPT permittivity and Born charges with their ground state (28 atoms, 6 k-points): 41 min on 32 vCPUs (AMD EPYC).", "r²SCAN DFPT permittivity and Born charges with their ground state (28 atoms, 6 k-points): 3.6 min on 16 vCPUs (AMD EPYC).", "r²SCAN DFPT permittivity and Born charges with their ground state (28 atoms, 24 k-points, further k-points of its own for the field's response): 1.7 min on 16 vCPUs (AMD EPYC).", "Together these used 24 vCPU-hours."]}}